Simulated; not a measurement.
{"formula": "CdZnO2", "space_group": "Pna2_1", "property": "phonon spectrum", "method": {"name": "harmonic phonons by finite displacements in r²SCAN", "program": "The DFT code for the forces and phonopy 4.13 for the interpolation, with our own scripts for the force constants and sums", "known_error": "In our tests of r²SCAN on insulators without moments, the highest optical frequency at Γ, without any longitudinal shift, was typically 1.3% from the measured one (91 crystals) and the entropy at 298 K 1.2% (62), with nine in ten within about 6 and 4%, but one soft polar mode was 30% too low."}, "notes": ["The force constants are from frozen waves at 8 distinct wavevectors, on a superlattice that is at least 10 Å across.", "The LO–TO splitting is from Born charges and ε∞ found by perturbation theory with r²SCAN.", "The optical frequencies at Γ are without the shift of the longitudinal modes.", "The sums over the modes are given whether or not the crystal survives to each temperature, and leave out anharmonicity and thermal expansion.", "An instability between the calculated wavevectors could be missed, as could a weak one to a uniform strain.", "The Debye temperature is that of a Debye spectrum with the same mean frequency, and can lie far from the usual one, which rests on the sound waves.", "The dispersion's lines are in the reciprocal axes of the conventional cell, and run from Γ up to the wave that doubles the primitive cell. A point with * is interpolated, which is least sure for the lowest branches, and can make a real mode imaginary. At ζ = 0 the longitudinal modes have their shift for that direction.", "Wavevectors q are in the reciprocal axes of the conventional cell.", "The remaining notes are on the crystal's structure and ground state.", "The gap of an oxide of Zn, Cd, In or tetravalent Sn in r²SCAN is often half the real one."], "caution": "The crystal's structure or ground state is in some doubt; see the notes after the results.", "values": {"has_imaginary_modes": false, "highest_frequency_cm-1": 542, "optical_frequencies_at_gamma_cm-1": [61, 64, 65, 83, 88, 92, 93, 106, 114, 115, 129, 134, 138, 147, 184, 189, 208, 210, 211, 222, 225, 333, 352, 361, 371, 376, 379, 398, 400, 404, 410, 422, 424, 452, 457, 463, 471, 474, 489, 491, 497, 498, 525, 536, 536], "highest_longitudinal_frequency_at_gamma_cm-1": 538, "frequencies_at_zone_boundary_cm-1": {"q = (1/2, 0, 0)": [42, 42, 56, 56, 63, 63, 84, 84, 94, 94, 100, 100, 136, 136, 136, 136, 148, 148, 198, 198, 214, 214, 223, 223, 344, 344, 373, 373, 386, 386, 403, 403, 414, 414, 435, 435, 457, 457, 467, 467, 485, 485, 502, 502, 523, 523, 540, 540], "q = (0, 0, 1/2)": [48, 48, 49, 49, 61, 61, 67, 67, 90, 90, 92, 92, 123, 123, 126, 126, 153, 153, 215, 215, 219, 219, 228, 228, 360, 360, 370, 370, 385, 385, 392, 392, 422, 422, 430, 430, 456, 456, 467, 467, 487, 487, 488, 488, 533, 533, 538, 538], "q = (0, 1/2, 1/2)": [49, 49, 66, 66, 71, 71, 84, 84, 86, 86, 97, 97, 126, 126, 135, 135, 162, 162, 188, 188, 220, 220, 225, 225, 357, 357, 374, 374, 382, 382, 403, 403, 425, 425, 441, 441, 456, 456, 475, 475, 476, 476, 492, 492, 534, 534, 536, 536], "q = (0, 1/2, 0)": [49, 49, 52, 52, 84, 84, 96, 96, 108, 108, 108, 108, 129, 129, 133, 133, 144, 144, 198, 198, 208, 208, 217, 217, 344, 344, 373, 373, 388, 388, 403, 403, 430, 430, 447, 447, 450, 450, 467, 467, 488, 488, 499, 499, 524, 524, 537, 537], "q = (1/2, 0, 1/2)": [60, 60, 60, 60, 76, 76, 76, 76, 85, 85, 85, 85, 111, 111, 111, 111, 184, 184, 184, 184, 229, 229, 229, 229, 367, 367, 367, 367, 398, 398, 398, 398, 423, 423, 423, 423, 455, 455, 455, 455, 488, 488, 488, 488, 538, 538, 538, 538], "q = (1/2, 1/2, 1/2)": [63, 63, 64, 64, 79, 79, 84, 84, 94, 94, 95, 95, 112, 112, 114, 114, 194, 194, 194, 194, 212, 212, 213, 213, 361, 361, 367, 367, 394, 394, 413, 413, 429, 429, 431, 431, 451, 451, 458, 458, 482, 482, 492, 492, 534, 534, 541, 541], "q = (1/2, 1/2, 0)": [63, 63, 67, 67, 70, 70, 78, 78, 104, 104, 107, 107, 138, 138, 142, 142, 161, 161, 181, 181, 209, 209, 215, 215, 347, 347, 376, 376, 390, 390, 398, 398, 436, 436, 438, 438, 442, 442, 475, 475, 487, 487, 493, 493, 528, 528, 538, 538]}, "dispersion_cm-1": {"(ζ, 0, 0)": {"ζ = 0": [0, 0, 0, 61, 64, 65, 83, 88, 92, 93, 106, 114, 115, 129, 134, 138, 147, 184, 189, 208, 210, 211, 222, 225, 333, 352, 371, 376, 379, 398, 398, 404, 410, 422, 424, 452, 457, 461, 463, 474, 483, 489, 497, 498, 510, 525, 536, 538], "ζ = 1/4*": [27, 29, 54, 68, 71, 72, 77, 80, 90, 95, 99, 106, 113, 125, 133, 139, 147, 183, 190, 202, 215, 217, 218, 223, 337, 351, 372, 375, 386, 392, 398, 407, 411, 413, 429, 445, 452, 459, 468, 474, 483, 486, 497, 503, 516, 525, 538, 540], "ζ = 1/2": [42, 42, 56, 56, 63, 63, 84, 84, 94, 94, 100, 100, 136, 136, 136, 136, 148, 148, 198, 198, 214, 214, 223, 223, 344, 344, 373, 373, 386, 386, 403, 403, 414, 414, 435, 435, 457, 457, 467, 467, 485, 485, 502, 502, 523, 523, 540, 540]}, "(0, ζ, 0)": {"ζ = 0": [0, 0, 0, 61, 64, 65, 83, 88, 92, 93, 106, 114, 115, 129, 134, 138, 147, 184, 189, 208, 210, 212, 222, 225, 333, 352, 361, 376, 379, 398, 398, 400, 410, 419, 424, 452, 457, 463, 471, 474, 482, 491, 497, 498, 512, 525, 536, 538], "ζ = 1/4*": [25, 26, 60, 67, 70, 78, 80, 89, 91, 100, 107, 111, 123, 124, 137, 142, 145, 163, 195, 205, 208, 210, 220, 222, 337, 351, 364, 380, 381, 395, 402, 404, 411, 428, 430, 449, 455, 465, 466, 468, 486, 491, 497, 499, 517, 525, 537, 537], "ζ = 1/2": [49, 49, 52, 52, 84, 84, 96, 96, 108, 108, 108, 108, 129, 129, 133, 133, 144, 144, 198, 198, 208, 208, 217, 217, 344, 344, 373, 373, 388, 388, 403, 403, 430, 430, 447, 447, 450, 450, 467, 467, 488, 488, 499, 499, 524, 524, 537, 537]}, "(0, 0, ζ)": {"ζ = 0": [0, 0, 0, 61, 64, 65, 83, 88, 92, 93, 106, 114, 115, 129, 134, 139, 147, 184, 189, 208, 210, 211, 222, 225, 352, 361, 371, 376, 378, 398, 400, 400, 404, 422, 424, 443, 457, 463, 468, 471, 479, 489, 491, 498, 515, 525, 536, 536], "ζ = 1/4*": [29, 30, 55, 61, 65, 72, 77, 79, 87, 91, 94, 98, 113, 127, 129, 132, 132, 186, 201, 216, 217, 217, 217, 228, 353, 364, 371, 377, 378, 391, 395, 398, 406, 424, 428, 437, 457, 462, 465, 471, 482, 484, 491, 493, 523, 530, 536, 539], "ζ = 1/2": [48, 48, 49, 49, 61, 61, 67, 67, 90, 90, 92, 92, 123, 123, 126, 126, 153, 153, 215, 215, 219, 219, 228, 228, 360, 360, 370, 370, 385, 385, 392, 392, 422, 422, 430, 430, 456, 456, 467, 467, 487, 487, 488, 488, 533, 533, 538, 538]}}, "density_of_states": {"bin_width_cm-1": 40, "percent_of_modes": [1, 13, 14, 8, 4, 10, 0, 0, 3, 10, 11, 10, 8, 8]}, "mean_frequency_cm-1": 285, "mean_frequency_by_element_cm-1": {"Cd": 120, "Zn": 183, "O": 419}, "debye_temperature_of_the_mean_frequency_K": 547, "widest_gap_cm-1": 103, "branch_groups": [{"branches": 24, "range_cm-1": [0, 230], "kinetic_energy_percent": {"Cd": 47, "Zn": 45}}, {"branches": 20, "range_cm-1": [333, 504], "kinetic_energy_percent": {"O": 91}}, {"branches": 4, "range_cm-1": [510, 542], "kinetic_energy_percent": {"O": 95}}], "zero_point_energy_meV_per_atom": 53.0, "vibrational_free_energy_meV_per_atom": {"50 K": 53, "100 K": 49, "200 K": 35, "298 K": 13, "600 K": -94, "1000 K": -293}, "vibrational_entropy_J_per_K_mol_atoms": {"50 K": 3.2, "100 K": 8.6, "200 K": 18.1, "298 K": 25.7, "600 K": 41.4, "1000 K": 53.7}, "isochoric_heat_capacity_J_per_K_mol_atoms": {"50 K": 5.5, "100 K": 10.4, "200 K": 17.2, "298 K": 20.6, "600 K": 23.7, "1000 K": 24.5}, "isochoric_specific_heat_at_298_K_J_per_g_K": 0.393, "mean_on_site_force_constant_N_per_m": {"Cd": 147, "Zn": 172, "O": 176}, "rms_displacement_along_one_axis_at_298_K_Å": {"Cd": 0.108, "Zn": 0.096, "O": 0.101}, "rms_displacement_along_one_axis_at_0_K_Å": {"Cd": 0.042, "Zn": 0.044, "O": 0.057}, "rms_displacement_by_axis_at_298_K_Å": {"Cd": {"a": 0.106, "b": 0.103, "c": 0.114}, "Zn": {"a": 0.095, "b": 0.093, "c": 0.1}, "O": {"a": 0.099, "b": 0.097, "c": 0.106}}}, "structure": {"cell": {"a": 5.896, "b": 6.891, "c": 5.452}, "sites": [["Cd", "4a", 0.0898, 0.1229, 0], ["Zn", "4a", 0.0765, 0.6266, 0.0028], ["O", "4a", 0.0614, 0.6076, 0.3634], ["O", "4a", 0.1004, 0.1423, 0.4069]], "relaxed_in": "r²SCAN", "starting_structure": "a calculated one from the Alexandria database"}, "ground_state": {"method": "r²SCAN", "program": "dft", "energy_above_hull_meV_per_atom": 41, "magnetic_order": "none"}, "notes_on_the_results": {"notes": ["The zone's boundary is listed only where a wave doubles the cell. The softest mode there has 71% of its kinetic energy on Cd, 17% on Zn and 12% on O, and moves the atoms mostly along b. Cd moves furthest.", "The remaining notes are on the crystal's structure and ground state.", "Learned potentials relaxed some other structures of this formula and put them higher, and DFT didn't calculate them, so one may still be lower."]}, "run_times": {"this_property": ["r²SCAN single point (16 atoms, 256 k-points): 59 s on 4 vCPUs (AMD EPYC).", "r²SCAN single point, 108 runs: from 21 s (16 atoms, 256 k-points) to 1.9 min (32 atoms, 128 k-points) on 16 vCPUs, summing to 97 min.", "r²SCAN DFPT permittivity and Born charges with their ground state (16 atoms, 160 k-points, further k-points of its own for the field's response): 3.2 min on 16 vCPUs (AMD EPYC).", "phonopy, phonon spectrum and thermal properties from given force constants (16 atoms): 6 s on 4 vCPUs (Intel Xeon).", "phonopy, phonon density of states from given force constants (16 atoms): 3 s on 4 vCPUs (Intel Xeon).", "phonopy, phonon dispersion from given force constants (16 atoms): 2 s on 4 vCPUs (Intel Xeon).", "Together these used 27 vCPU-hours."]}}